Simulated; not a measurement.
{"formula": "MgIn2S4", "space_group": "Fd-3m", "property": "point defect", "of": {"defect": "S vacancy"}, "method": {"name": "HSE06 supercell at one k-point, with the atoms held where r²SCAN left them after a search in PBEsol, and corrected for its size", "program": "VASP 6.6.1, with our DFT code for the band gap and the permittivities, and pydefect 0.10.1 for the correction", "known_error": "Seven anion vacancies' levels were 0.5 eV from measured ones on average."}, "notes": ["Charges from +2 to 0 were calculated, in a supercell of 56 atoms whose images lie 10.8 Å apart. There, at one mean-value k-point, away from Γ, VASP relaxed seven defect structures with PBEsol, and then, with r²SCAN, the best at each charge that the defect held. A relaxation stops, often at its first step in the second functional, once it is predicted to gain under 4 meV more in the first or 8 meV in the second, and that gain is counted. One that runs out of steps may have up to 50 meV left. The size correction (after Kumagai and Oba) uses a static permittivity of 11.4.", "Only the nearest neighbours are listed, so longer bonds may be left out.", "The remaining notes are on the crystal's structure and ground state.", "The gap in r²SCAN is typically 20 to 30% too narrow, by our tests."], "caution": "Some of these results are doubtful; see the notes after them.", "values": {"host_band_gap_eV": 2.75, "stable_charges": [2, 0], "further_charges_may_be_stable": true, "transition_levels": [{"charges": "+2/0", "above_valence_band_eV": 2.04, "below_conduction_band_eV": 0.71}]}, "structure": {"origin_choice": 2, "cell": {"a": 10.8}, "sites": [["Mg", "8a", 0.125, 0.125, 0.125], ["In", "16d", 0.5, 0.5, 0.5], ["S", "32e", 0.257, 0.257, 0.257]], "relaxed_in": "r²SCAN", "starting_structure": "a calculated one from the Materials Project"}, "ground_state": {"method": "r²SCAN", "program": "our DFT code", "energy_above_hull_meV_per_atom": 0, "magnetic_order": "none"}, "notes_on_the_results": {"notes": ["VASP then ran HSE06 on four of the defect's structures and on the perfect cell, with the atoms held. Those are the states that were stable in r²SCAN or might become so, and the hybrid hasn't tested any other charge. The valence-band top is the perfect cell's highest level, moved by r²SCAN's step from its k-point to the true top, and the gap of 2.7 eV is HSE06's by our DFT code.", "As the Fermi level rises through the gap, the defect's charge goes from +2 to 0. (+2/0) lies 2.04 eV above the valence-band top and 0.71 eV below the conduction-band bottom. It takes more than one electron at once (negative U), and there the charge +1 lies 0.36 eV higher. No negative state was found to be stable in the gap.", "Counting from the valence-band top, the study from r²SCAN's energies, in the same gap, has (+2/0) at 1.97 eV.", "At a charge of +2, one Mg atom nearby moves 1.5 Å away from the site, and then has 3 S at 2.44 Å. At a charge of 0, one In atom nearby moves 1.2 Å towards the site, and then has 4 S at 2.69 to 2.93 Å.", "No run was made at a negative charge, since the search stops where PBEsol shows no level of the defect's own for more electrons, so such a state isn't ruled out.", "HSE06 often makes so wide a gap too narrow, by a few tenths of an eV or, in the widest, by over 2 eV, so levels may lie further from one edge or both than is given, and one just inside the true gap may be missed.", "The remaining notes are on the crystal's structure and ground state.", "Only estimates put some other structures of this formula higher, so one may still be lower. They rest partly on a stored DFT result in our DFT code's r²SCAN+rVV10, shifted by a fit to the scale of our DFT code's r²SCAN, and partly on a structure that a learned potential relaxed, and DFT didn't."]}, "run_times": {"this_property": ["Our DFT code, r²SCAN single point (14 atoms, 3×3×3 k-mesh): 3 s on 4 vCPUs (Intel Xeon 6975P-C).", "Our DFT code, HSE06 single point with band energies (14 atoms, 3×3×3 k-mesh, bands at 1 k-point): 76 s on 16 vCPUs (AMD EPYC).", "Our DFT code, r²SCAN single point with band energies (14 atoms, 4×4×4 k-mesh, bands at 4 k-points): 6 s on 4 vCPUs (AMD EPYC).", "Our DFT code, r²SCAN DFPT Γ-point phonons, permittivity and Born charges with their ground state (14 atoms, 4×4×4 k-mesh, further k-points of its own for the field's response): 32 s on 16 vCPUs (AMD EPYC).", "pydefect, finite-size charge corrections, 12 runs: 2 to 4 s each on 4 vCPUs (AMD EPYC), summing to 30 s.", "Its runs, timed or not, include those on the perfect crystal, and the semilocal search for the defect's structures."]}}